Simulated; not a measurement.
{"formula": "Pd6BiSb", "space_group": "Pmma", "property": "band gap", "method": {"name": "HSE06, without phonons or spin–orbit coupling", "program": "dft", "known_error": "In our tests HSE06 closed several narrow gaps, of up to 0.3 eV, and an optical one of 0.75 eV. A zero can also be false where the real crystal has a lower symmetry."}, "values": {"band_gap_eV": 0.0, "band_gap_with_spin_orbit_eV": null}, "structure": {"cell": {"a": 9.357, "b": 5.795, "c": 4.94}, "sites": [["Pd", "2a", 0, 0, 0], ["Pd", "2f", 0.25, 0.5, 0.36], ["Pd", "4h", 0, 0.2435, 0.5], ["Pd", "4k", 0.25, 0.2441, 0.8483], ["Bi", "2b", 0, 0.5, 0], ["Sb", "2e", 0.25, 0, 0.3614]], "relaxed_in": "r²SCAN", "starting_structure": "a calculated one, made by putting other elements into a structure from the Materials Project or the Crystallography Open Database and relaxing it with the learned potential PET-OMat"}, "ground_state": {"method": "r²SCAN", "program": "dft", "energy_above_hull_meV_per_atom": 27, "band_gap_eV": 0.0, "band_gap_with_spin_orbit_eV": 0.0, "magnetic_order": "none"}, "notes_on_the_results": {"notes": ["HSE06 with spin–orbit coupling wasn't run, since so plain a metal would have no gap with it either."]}, "run_times": {"this_property": ["HSE06 single point with band energies (16 atoms, 64 k-points, bands at 4 k-points): 2.8 min on 16 vCPUs (AMD EPYC)."]}}